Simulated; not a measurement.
{"formula": "La5Rh2Ge5", "space_group": "C2/m", "property": "electric field gradients and quadrupole couplings", "method": {"name": "r²SCAN", "program": "dft", "known_error": "In our tests on 74 crystals, 83 quadrupole couplings of various elements lay typically 10% from the measured ones, and within 25% four times in five, though small ones can be far off."}, "notes": ["The gradients are for atoms at rest. Vzz is the tensor's principal value of largest size. A coupling is the size of eQVzz/h, for the isotope's tabulated quadrupole moment Q (Stone, IAEA, INDC(NDS)-0833, 2021). A site's number counts its element's sites in the structure's order."], "caution": "Some of these results are doubtful; see the notes after them.", "values": {"sites": {"La1": {"Vzz_1e21_V_per_m2": 8.99, "asymmetry": 0.19, "Vzz_axis": "at 50° to its shortest bond (to Ge)", "isotope": "139La", "quadrupole_coupling_size_MHz": 44.8, "highest_NQR_line_MHz": 9.56}, "La2": {"Vzz_1e21_V_per_m2": 17.2, "asymmetry": 0.46, "Vzz_axis": "at 48° to its shortest bond (to Rh)", "isotope": "139La", "quadrupole_coupling_size_MHz": 85.8, "highest_NQR_line_MHz": 18.0}, "La3": {"Vzz_1e21_V_per_m2": 13.0, "asymmetry": 0.49, "Vzz_axis": "towards a neighbouring Ge", "isotope": "139La", "quadrupole_coupling_size_MHz": 64.6, "highest_NQR_line_MHz": 13.5}, "Rh": {"Vzz_1e21_V_per_m2": 13.3, "asymmetry": 0.23}, "Ge1": {"Vzz_1e21_V_per_m2": -10.9, "asymmetry": 0.4, "isotope": "73Ge", "quadrupole_coupling_size_MHz": 51.4, "highest_NQR_line_MHz": 8.46}, "Ge2": {"Vzz_1e21_V_per_m2": 14.0, "asymmetry": 0.1, "isotope": "73Ge", "quadrupole_coupling_size_MHz": 66.3, "highest_NQR_line_MHz": 11.0}, "Ge3": {"Vzz_1e21_V_per_m2": -6.9, "asymmetry": 0.84, "isotope": "73Ge", "quadrupole_coupling_size_MHz": 32.7, "highest_NQR_line_MHz": 5.12}}}, "structure": {"cell": {"a": 15.634, "b": 4.305, "c": 11.366, "beta": 128.65}, "sites": [["La", "2a", 0, 0, 0], ["La", "4i", 0.299, 0, 0.4111], ["La", "4i", 0.376, 0, 0.1878], ["Rh", "4i", 0.3872, 0, 0.7314], ["Ge", "2c", 0, 0, 0.5], ["Ge", "4i", 0.0571, 0, 0.3209], ["Ge", "4i", 0.302, 0, 0.8603]], "relaxed_in": "r²SCAN", "starting_structure": "a calculated one from the Alexandria database"}, "ground_state": {"method": "r²SCAN", "program": "dft", "energy_above_hull_meV_per_atom": 97, "magnetic_order": "none"}, "notes_on_the_results": {"notes": ["At Rh, Ge1, Ge2 and Ge3, a coarser mesh of k-points may change the gradient by up to a quarter, or by 0.04 × 10²¹ V/m² where it is small.", "Where the asymmetry is near 1, Vzz's sign and axis say little."]}, "run_times": {"this_property": ["r²SCAN single point with electric field gradients, 2 runs (12 atoms): 14 s (300 k-points) and 54 s (640 k-points) on 16 vCPUs."]}}